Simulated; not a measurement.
{"formula": "Fe3Ni", "space_group": "R-3m", "property": "relaxed structure and formation energy", "method": {"name": "r²SCAN", "program": "dft", "known_error": "On magnetic metals in our tests, it missed measured formation enthalpies by 0.08 eV per atom and volumes by 2% on average. Its competing phases and elements may have used one too. Put on one zero, their energies agreed within 0.13 meV per atom in nine of ten, but about one magnetic run in fifty ended in another state."}, "notes": ["A learned potential took the relaxation's first steps, and DFT finished it. No distortion of lower symmetry was looked for, except any that an order of spins or orbitals brings, so the crystal may be unstable against one.", "The hull is built from a list of measured and predicted phases of these elements, in the same method. Most of those were relaxed by a learned potential and then loosely by DFT, which in a few left the potential's cell as it was.", "In our tests the cohesive energies of 22 transition metals missed by 0.4 eV per atom on average, and a compound carries its elements' errors in proportion.", "The states at the Fermi level are averaged over about 0.1 eV.", "The formation energy is relative to ferromagnetic bcc Fe and ferromagnetic fcc Ni.", "r²SCAN puts the magnetic metals Cr, Fe and Co too low in energy beside many of their compounds, so one that has been made can seem unstable, most of all where that element is among its competing phases. In our tests, the formation energies of CoSb, Co₂P, Zr₂Co, HfCo₂, FeGe, FeSi and Cr₃Si lay about 0.1 to 0.2 eV per atom above measured ones, but those of Pt's alloys with Cr or Fe (CrPt₃, FePt, FePt₃ and Fe₃Pt) lay about as far below.", "r²SCAN can give a metal moments that are too large, or that the real one lacks, and can choose the wrong order."], "structure": {"cell": {"a": 8.039, "c": 2.468}, "sites": [["Fe", "9d", 0.5, 0, 0.5], ["Ni", "3b", 0, 0, 0.5]], "relaxed_in": "r²SCAN", "before_relaxation": {"source": "a calculated one from the Alexandria database", "space_group": "R-3m", "cell": {"a": 8.076, "c": 2.47}, "sites": [["Fe", "9d", 0.5, 0, 0.5], ["Ni", "3b", 0, 0, 0.5]]}}, "values": {"formation_energy_eV_per_atom": -0.046, "energy_above_hull_meV_per_atom": 20, "cohesive_energy_eV_per_atom": 4.71, "band_gap_eV": 0.0, "states_at_fermi_level_per_eV_per_atom": 0.52, "unenhanced_sommerfeld_coefficient_mJ_per_K2_per_mol_of_atoms": 1.23, "density_g_per_cm3": 8.16, "volume_Å3_per_atom": 11.51, "magnetic_order": "ferromagnetic", "kind_of_order_is_decided_in_this_method": true, "net_moment_μB_per_formula_unit": 9.06, "dimensions_of_bonding": 3, "is_polar": false, "nearest_neighbours_Å": {"Fe–Fe": 2.46, "Fe–Ni": 2.46}, "neighbours": {"Fe": "10 Fe (4 at 2.46, 2 at 2.47 and 4 at 2.84 Å) and 4 Ni (2 at 2.46 and 2 at 2.84 Å)", "Ni": "12 Fe (6 at 2.46 and 6 at 2.84 Å) and 2 Ni at 2.47 Å"}, "lowest_mixture_of_other_formulas": [{"formula": "Fe8Ni", "space_group": "I4/mmm", "share_of_atoms": 0.643, "formation_energy_eV_per_atom": -0.044, "structure_is_from": "Alexandria"}, {"formula": "FeNi", "space_group": "P4/mmm", "share_of_atoms": 0.357, "formation_energy_eV_per_atom": -0.105, "structure_is_from": "the Materials Project"}], "energy_above_that_mixture_meV_per_atom": 20}, "notes_on_the_results": {"notes": ["Another structure of this formula, one built by analogy with a form of Fe₃Co, in space group P4/mmm, lies 5 meV per atom above the crystal, which counts as a tie, and has nearly the same volume."]}, "run_times": {"relaxation_and_ground_state": ["The learned potential PET-OMat, first guess at the structure, which DFT may not use (4 atoms): 13 s on 4 vCPUs (AMD EPYC).", "r²SCAN single point, 8 runs: from 6 s (4 atoms, 686 k-points, light settings) to 23 s (8 atoms, 7×7×7 k-mesh, spin-polarised, light settings) on 4 vCPUs (AMD EPYC), summing to 96 s.", "r²SCAN single point, 6 runs (spin-polarised): from 10 s (8 atoms, 448 k-points, light settings) to 24 s (8 atoms, 1,000 k-points) on 16 vCPUs (AMD EPYC), summing to 82 s.", "r²SCAN relaxation (4 atoms, 1,024 k-points, spin-polarised, 6 steps): 20 s on 4 vCPUs (AMD EPYC).", "r²SCAN relaxation, 3 runs (spin-polarised): from 16 s (8 atoms, 8×8×8 k-mesh, 8 steps) to 26 s (8 atoms, 416 k-points, 8 steps) on 16 vCPUs (AMD EPYC), summing to 68 s.", "r²SCAN single point (4 atoms, 686 k-points, spin-polarised, light settings): 17 s on 4 vCPUs (AMD EPYC).", "r²SCAN single point with band energies (4 atoms, 5,488 k-points, bands at 476 k-points, spin-polarised): 21 s on 16 vCPUs (AMD EPYC).", "Together these used 55 vCPU-minutes."]}}